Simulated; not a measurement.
{"formula": "Cr5O8", "space_group": "C2/m", "property": "magnetic ground state among collinear orders", "method": {"name": "r²SCAN+U (U = 1 eV on Cr)", "program": "dft", "known_error": "On oxides and halides with a U in our tests, it told rightly whether a magnet has a net moment or is an antiferromagnet in 158 of 184, missed measured ordered moments by 0.3 μB on average, and gave an order to 10 of 11 that really have none. Its competing phases and elements may have used any of our builds. Put on one zero, their energies agreed within 0.13 meV per atom in nine of ten, but about one magnetic run in fifty ended in another state."}, "notes": ["The moments are spins alone, and a site's is that within a sphere whose radius is about 0.4 of its atom's shortest bond.", "A label such as Cr1 counts that element's sites, in the structure's order.", "The polarisation is averaged over about 0.1 eV."], "caution": "Some of these results are doubtful; see the notes after them.", "values": {"magnetic_order": "ferrimagnetic", "kind_of_order_is_decided_in_this_method": true, "net_moment_μB_per_formula_unit": 8.0, "magnetisation_T": 0.73, "site_moments_μB": {"Cr1": -2.21, "Cr2": 2.24, "Cr3": 2.23, "O1": -0.04, "O2": -0.11}, "spin_polarisation_at_fermi_level_percent": 100, "whole_band_gap_of_the_insulating_spin_eV": 3.03, "list_of_orders": [{"order": "the ground state's order (spins opposed in all of the Cr1–Cr3 pairs at 2.60 Å, all of the Cr1–Cr2 pairs at 2.84 Å, none of the Cr2–Cr2 pairs at 2.89 Å, none of the Cr2–Cr3 pairs at 3.75 Å and none at 3.95 Å)", "energy_meV_per_magnetic_atom": -45}, {"order": "spins opposed in all of the Cr1–Cr3 pairs at 2.60 Å, none of the Cr1–Cr2 pairs at 2.84 Å, none of the Cr2–Cr2 pairs at 2.89 Å, all of the Cr2–Cr3 pairs at 3.75 Å and all at 3.95 Å", "energy_meV_per_magnetic_atom": -20}, {"order": "spins opposed in all of the Cr1–Cr3 pairs at 2.60 Å, half of the Cr1–Cr2 pairs at 2.84 Å, none of the Cr2–Cr2 pairs at 2.89 Å, half of the Cr2–Cr3 pairs at 3.75 Å and half at 3.95 Å", "energy_meV_per_magnetic_atom": -17.6}, {"order": "parallel spins", "energy_meV_per_magnetic_atom": 0}]}, "structure": {"cell": {"a": 9.177, "b": 5.837, "c": 4.773, "beta": 89.57}, "sites": [["Cr", "2a", 0, 0, 0], ["Cr", "4h", 0, 0.2522, 0.5], ["Cr", "4i", 0.2769, 0, 0.9871], ["O", "4i", 0.1163, 0, 0.3294], ["O", "4i", 0.3983, 0, 0.6741], ["O", "8j", 0.1323, 0.2323, 0.8375]], "relaxed_in": "r²SCAN+U (U = 1 eV on Cr)", "starting_structure": "a guess, made by putting other elements into another crystal's structure, and relaxing or resizing it with learned potentials"}, "ground_state": {"method": "r²SCAN+U", "program": "dft", "energy_above_hull_meV_per_atom": 80}, "notes_on_the_results": {"notes": ["By their coarse meshes of k-points, the list's energies can be several meV off.", "The crystal's relaxation moved far from the starting structure.", "Spins are opposed in all of the Cr1–Cr3 pairs at 2.54 Å and in all of the Cr1–Cr2 pairs at 2.80 Å.", "This is the lowest state found from 31 collinear starts. The list's distances and energies, per Cr, are from rougher runs with fewer k-points, on the structure relaxed from parallel spins. With the two compared states relaxed and with the full k-points, this state lies 61 meV per Cr below parallel spins. The list leaves out further states, from −15.5 up.", "The electrons with a U may settle in several states, and this is the lowest that a search found in this cell.", "It is a half-metal, with its gap in the minority spin.", "The crystal comes out as a metal with its U, which suits insulators: a U favours moments, and an order of charges or orbitals that would open a gap can be missed."]}}